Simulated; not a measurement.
{"formula": "Sr3Fe2WO9", "space_group": "C2/m", "property": "Bader charges", "method": {"name": "r²SCAN+U (U = 2.5 eV on Fe and 3 eV on W), with Bader's analysis of the density", "program": "our DFT code", "known_error": "In our tests on over 100 crystals, our DFT code's and VASP's mean charges of an element differed by 0.01 e in the median, and by about 0.3 e at most, in perchlorates, where our DFT code's match a calculation with all the electrons."}, "notes": ["Sites are numbered by element in the order of the structure's list, and are given only where an element's atoms differ by 0.05 e or more.", "A Bader charge is not an oxidation state: in a salt it's usually smaller, and in an alloy it also counts how the atoms share the space.", "Our own script averages the atoms' charges, and gives any maximum of the density on a bond between two like atoms of a non-metal or metalloid to those atoms.", "The values leave out spin–orbit coupling.", "The remaining notes are on the crystal's structure and ground state.", "In our tests on oxides, the gap in r²SCAN with a U missed measured ones by 0.5 eV on average, and was about as often too wide as too narrow.", "r²SCAN+U can choose the wrong magnetic order, or give one to a crystal that really has none."], "values": {"mean_charges_e": {"Sr": 1.63, "Fe": 1.91, "W": 3.18, "O": -1.32}, "charges_of_unlike_sites_e": {"O1": -1.36, "O2": -1.35, "O3": -1.35, "O4": -1.3, "O5": -1.3, "O6": -1.31, "O7": -1.3, "O8": -1.32}, "mean_basin_volumes_Å3": {"Sr": 15.7, "Fe": 7.4, "W": 8.3, "O": 12.7}}, "structure": {"cell": {"a": 17.591, "b": 7.945, "c": 5.555, "beta": 108.25}, "sites": [["Sr", "4g", 0, 0.233, 0], ["Sr", "8j", 0.159, 0.2408, 0.657], ["Fe", "2c", 0, 0, 0.5], ["Fe", "2d", 0, 0.5, 0.5], ["Fe", "4i", 0.1641, 0, 0.164], ["W", "4i", 0.3326, 0, 0.8348], ["O", "4h", 0, 0.2555, 0.5], ["O", "4i", 0.0778, 0, 0.3056], ["O", "4i", 0.0936, 0, 0.8237], ["O", "4i", 0.2419, 0, 0.5362], ["O", "4i", 0.2661, 0, 0.0486], ["O", "4i", 0.4014, 0, 0.6253], ["O", "4i", 0.4257, 0, 0.1282], ["O", "8j", 0.1694, 0.2585, 0.169]], "relaxed_in": "r²SCAN+U (U = 2.5 eV on Fe and 3 eV on W)", "starting_structure": "a guess, made by putting other elements into another crystal's structure, and relaxing or resizing it with learned potentials"}, "ground_state": {"method": "r²SCAN+U", "program": "our DFT code", "energy_above_hull_meV_per_atom": 0, "magnetic_order": "antiferromagnetic"}, "run_times": {"this_property": ["Our DFT code, r²SCAN+U single point with Bader charges (60 atoms, 60 k-points, spin-polarised): 3.2 min on 16 vCPUs (AMD EPYC)."]}}